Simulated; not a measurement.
{"formula": "Na2TeO3", "space_group": "P2_1/c", "property": "relaxed structure and formation energy", "method": {"name": "r²SCAN", "program": "dft", "known_error": "On oxides and halides in our tests, it missed measured formation enthalpies by 0.07 eV per atom and volumes by 1% on average. Its competing phases and elements may have used any of our builds. Put on one zero, their energies agreed within 0.13 meV per atom in nine of ten, but about one magnetic run in fifty ended in another state."}, "notes": ["A learned potential took the relaxation's first steps, and DFT finished it. No distortion of lower symmetry was looked for, except any that an order of spins or orbitals brings, so the crystal may be unstable against one.", "The values with spin–orbit coupling rest on a further run, with no atom moved. All the others leave it out.", "The hull is built from a list of measured and predicted phases of these elements, in the same method. Most of those were relaxed by a learned potential and then loosely by DFT, which in a few left the potential's cell as it was.", "A label such as Na1 counts that element's sites, in the structure's order.", "The formation energy is relative to bcc Na, trigonal Te and O₂ molecules.", "The gap in r²SCAN is typically 20 to 30% too narrow, by our tests."], "values": {"formation_energy_eV_per_atom": -1.626, "energy_above_hull_meV_per_atom": 0, "cohesive_energy_eV_per_atom": 3.78, "band_gap_eV": 3.69, "gap_is_direct": false, "least_direct_gap_eV": 3.74, "density_g_per_cm3": 4.26, "volume_Å3_per_atom": 14.39, "magnetic_order": "none", "formation_energy_with_spin_orbit_eV_per_atom": -1.618, "band_gap_with_spin_orbit_eV": 3.65, "least_direct_gap_with_spin_orbit_eV": 3.71, "dimensions_of_bonding": 3, "is_polar": false, "nearest_neighbours_Å": {"Te–O": 1.88, "Na–O": 2.36}, "neighbours": {"Na1": "6 O at 2.38 to 2.58 Å [NaO₆ octahedron, angles 69 to 115°]", "Na2": "6 O at 2.36 to 2.59 Å [NaO₆ octahedron, angles 70 to 107°]", "Te": "3 O (2 at 1.88 and 1 at 1.89 Å) [TeO₃ trigonal pyramid]", "O1": "1 Te at 1.88 Å and 3 Na (1 at 2.38, 1 at 2.39 and 1 at 2.40 Å)", "O2": "1 Te at 1.88 Å and 5 Na at 2.46 to 2.59 Å", "O3": "1 Te at 1.89 Å and 4 Na at 2.36 to 2.57 Å"}, "shortest_distances_of_other_pairs_Å": {"Na–Na": 3.34}, "lowest_mixture_of_other_formulas": [{"formula": "Na4TeO5", "space_group": "P-1", "share_of_atoms": 0.667, "formation_energy_eV_per_atom": -1.699, "structure_is_from": "the Materials Project"}, {"formula": "Na2Te2O5", "space_group": "C2/c", "share_of_atoms": 0.3, "formation_energy_eV_per_atom": -1.449, "structure_is_from": "the Materials Project"}, {"formula": "Te", "share_of_atoms": 0.033}], "energy_above_that_mixture_meV_per_atom": -59}, "measured": ["Measured at an unlisted temperature: a = 4.961 Å, b = 10.315 Å, c = 6.882 Å and β = 91.66° (Masse et al., Materials Research Bulletin 15, 431, 1980; COD 1524895). The relaxed volume is 1.9% smaller. In the measured cell, the relaxed fractional coordinates put every atom within 0.04 Å of its measured place.", "Measured: formation enthalpy -1003 kJ/mol, or -1.733 eV/atom.", "Measured: formation enthalpy -1003 kJ/mol.", "Measured: volume 14.67 Å³/atom (diffraction)."], "structure": {"cell": {"a": 4.937, "b": 10.231, "c": 6.84, "beta": 91.95}, "sites": [["Na", "4e", 0.2435, 0.2468, 0.4051], ["Na", "4e", 0.2549, 0.5866, 0.8589], ["Te", "4e", 0.2387, 0.5825, 0.3327], ["O", "4e", 0.14, 0.0954, 0.1501], ["O", "4e", 0.2511, 0.0631, 0.6645], ["O", "4e", 0.2719, 0.7164, 0.145]], "relaxed_in": "r²SCAN", "before_relaxation": {"source": "a measured one from the Crystallography Open Database", "space_group": "P2_1/c", "cell": {"a": 4.961, "b": 10.315, "c": 6.882, "beta": 91.66}, "sites": [["Na", "4e", 0.2441, 0.2466, 0.4066], ["Na", "4e", 0.2551, 0.5866, 0.8583], ["Te", "4e", 0.2374, 0.5831, 0.3329], ["O", "4e", 0.1382, 0.0954, 0.15], ["O", "4e", 0.2506, 0.0612, 0.668], ["O", "4e", 0.2737, 0.7149, 0.1462]]}}, "notes_on_the_results": {"notes": ["Through its 6 O, Na1 shares edges with 7 Na and 1 Te, and corners with 4 Na (Na–O–Na 152 to 166°) and 4 Te. Through its 6 O, Na2 shares edges with 7 Na and 2 Te, and corners with 6 Na (Na–O–Na 152 to 167°) and 2 Te. Through its 3 O, Te shares edges with 3 Na, and corners with 6 Na.", "Learned potentials relaxed some other structures of this formula and put them higher, and DFT didn't calculate them, so one may still be lower. The nearest are in space groups C2/c and P-3, and are estimated to lie about 50 and 50 meV per atom higher.", "The relaxed crystal is itself among the listed phases, one from the Materials Project, and the Materials Project or the COD lists a sample in its space group.", "No moments survive from a start with parallel spins.", "The band gap is indirect, from a point near k = (0.48, 0, −0.21) to a point near k = (0.5, 0.12, 0). At their nearest, the two edges' k-points lie 0.21 Å⁻¹ apart. The least direct gap lies at a point near k = (0.5, 0, −0.13). Here k is in the reciprocal axes of the conventional cell."]}, "run_times": {"relaxation_and_ground_state": ["The learned potential PET-MAD, first guess at the structure, which DFT may not use (24 atoms): 12 s on 4 vCPUs (AMD EPYC).", "r²SCAN single point, 3 runs (24 atoms): from 11 s (16 k-points) to 39 s (120 k-points) on 4 vCPUs, summing to 80 s.", "r²SCAN relaxation (24 atoms, 36 k-points, 6 steps): 23 s on 4 vCPUs (Intel Xeon 6975P-C).", "r²SCAN single point with band energies, 3 runs (24 atoms, 36 k-points): from 9 s (bands at 52 k-points) to 13 s (bands at 45 k-points) on 16 vCPUs (AMD EPYC), summing to 34 s.", "r²SCAN+SOC single point with band energies (24 atoms, 16 k-points, bands at 16 k-points): 18 s on 16 vCPUs (AMD EPYC).", "Together these used 22 vCPU-minutes."]}}